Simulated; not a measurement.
{"formula": "LaCo6Zn6", "space_group": "Immm", "property": "magnetocrystalline anisotropy and orbital moments", "method": {"name": "r²SCAN with spin–orbit coupling, in the projected form, by second variation, summed by tetrahedra, without the spins' canting", "program": "dft", "known_error": "On 20 ferromagnetic metals in our tests, given their measured structures and orders, it had the measured easy direction for 16 and the anisotropy constant within a factor of two for 10, but another order can reverse its sign. r²SCAN has no unique form for spins that can tilt. On 60 random magnets with small cells, in the DFT code but with smearing, older PAW data and coarser k-meshes, the spin–orbit part in its multicollinear form, which we trust less, differed from the projected form's by a median of 21%, and had the other sign for 6."}, "notes": ["The anisotropy field is 2K/M, the magnetic hardness is √(K/μ₀M²), and the bound on the energy product is for a coercivity as large as that field.", "The anisotropy is for 0 K, and includes the dipolar energy. We haven't tested the orbital moments against measurements.", "An element's sites are numbered as they come in the structure.", "The remaining notes are on the crystal's structure and ground state.", "r²SCAN puts the magnetic metals Cr, Fe and Co too low in energy beside many of their compounds, so one that has been made can seem unstable, most of all where that element is among its competing phases.", "r²SCAN can give a metal moments that are too large, or that the real one lacks, and can choose the wrong order."], "values": {"anisotropy_constant_MJ_per_m3": 0.73, "anisotropy_energy_meV_per_magnetic_atom": 0.14, "easy_axis": "b", "hard_axis": "c", "direction_is_clear_of_the_k_point_error": true, "anisotropy_field_T": 3.4, "magnetic_hardness_parameter": 1.77, "bound_on_the_energy_product_kJ_per_m3": 59, "spin_magnetisation_T": 0.54, "orbital_moments_μB": {"spins along b": {"La": -0.008, "Co1": 0.088, "Co2": 0.083, "Zn1": -0.003, "Zn2": 0.0, "Zn3": 0.0}, "spins along a": {"La": -0.01, "Co1": 0.072, "Co2": 0.073, "Zn1": -0.003, "Zn2": -0.003, "Zn3": -0.002}}}, "structure": {"cell": {"a": 4.881, "b": 8.675, "c": 8.584}, "sites": [["La", "2a", 0, 0, 0], ["Co", "4h", 0, 0.2579, 0.5], ["Co", "8k", 0.25, 0.25, 0.25], ["Zn", "4g", 0, 0.3421, 0], ["Zn", "4i", 0, 0, 0.3536], ["Zn", "4j", 0.5, 0, 0.2166]], "relaxed_in": "r²SCAN", "starting_structure": "a guess, made by putting other elements into a known structure and scaling its cell"}, "ground_state": {"method": "r²SCAN", "program": "dft", "energy_above_hull_meV_per_atom": 66, "magnetic_order": "ferromagnetic"}, "notes_on_the_results": {"notes": ["Spin–orbit coupling is added to the collinear state by second variation. In r²SCAN the spin moments within atomic spheres are La −0.14, Co1 1.66, Co2 1.64, Zn1 −0.06, Zn2 −0.04, Zn3 −0.03 μB.", "The easiest direction is b. Spins along a cost 0.139 meV per magnetic atom more, and along c, the hardest, 0.183. The barrier between the first two is K = 0.73 MJ/m³, to within about 0.03 from the k-points and how they are summed.", "In meV per magnetic atom, the energy along a less that along b is made of +0.168 from spin–orbit coupling in second variation with smearing, −0.005 from removing the smearing and −0.024 from the dipolar fields between the atoms (without a sample's shape). Half the change in each element's spin–orbit energy is La −0.006, Co +0.209, Zn −0.036. That splits what two elements cause together equally between them, and would add up to the first part if second order were exact.", "Orbital moments are means over a site's atoms, projected on orthogonalised (Löwdin) atomic orbitals, in second variation, and positive where parallel to the atom's spin.", "The dipolar part is summed over the spin density of the run without spin–orbit coupling. It leaves out each atom's field on itself, taking an atom to be all the points that lie nearest to it. With touching spheres as the atoms, it would be −0.023 meV per magnetic atom, in place of −0.024.", "In its projected form, r²SCAN sees the spin density only along the direction that is being tested, so a tilt of the spins away from that direction has no exchange field. Symmetry lets the spins cant when they lie along some of these directions. The projected form leaves out the energy of that canting, which can exceed the whole anisotropy, and reverse its sign.", "The finest k-mesh has 2,592 points. The directions' energies are summed on it by tetrahedra, which have no smearing but converge more slowly with the k-mesh. The density, the spin and orbital moments and the elements' shares have a Gaussian smearing of 0.1 eV. The PAW data and the cutoff, of 561 eV, are the defaults of the DFT code."]}, "run_times": {"this_property": ["r²SCAN single point (13 atoms, 324 k-points, spin-polarised): 45 s on 8 vCPUs (Intel Xeon).", "NumPy and SciPy, dipolar sum over the spin density: 7 s on 8 vCPUs (Intel Xeon).", "r²SCAN single point with force-theorem magnetic anisotropy, continued from the converged state (13 atoms, 324 k-points, 2,592-point k-mesh for the non-self-consistent bands, spin-polarised): 6.5 min on 8 vCPUs (Intel Xeon).", "Together these used 59 vCPU-minutes."]}}